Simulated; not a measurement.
{"formula": "Cs6AgCl5", "space_group": "C2/m", "property": "band gap", "method": {"name": "HSE06, without phonons or spin–orbit coupling, but for the values that name the coupling", "program": "dft", "known_error": "In our tests on 80 compounds of Cu or Ag, HSE06 missed the measured gap by 0.35 eV on average, and was usually too narrow."}, "notes": ["HSE06's band edges were sought on its k-mesh, at points where the ground state's bands lie at or near their edges, and where its own levels pointed to a narrower gap. So a place that symmetry doesn't fix is usually taken from those bands, and is only rough.", "Coordinates of k are in the reciprocal axes of the conventional cell."], "values": {"band_gap_eV": 3.18, "gap_type": "indirect", "valence_top_at": "near k = (0.38, 0.99, −0.2)", "conduction_bottom_at": "zone-boundary point k = (0, 0, 0.5)", "least_direct_gap_eV": 3.21, "least_direct_gap_at": "zone-boundary point k = (0, 0, 0.5)", "band_gap_with_spin_orbit_eV": 3.18}, "structure": {"cell": {"a": 8.575, "b": 14.856, "c": 8.573, "beta": 109.52}, "sites": [["Cs", "4i", 0.2607, 0, 0.7448], ["Cs", "8j", 0.241, 0.327, 0.7432], ["Ag", "2a", 0, 0, 0], ["Cl", "2d", 0, 0.5, 0.5], ["Cl", "4g", 0, 0.3322, 0], ["Cl", "4h", 0, 0.1621, 0.5]], "relaxed_in": "r²SCAN+rVV10", "starting_structure": "a calculated one from the Alexandria database"}, "ground_state": {"method": "r²SCAN+rVV10", "program": "dft", "energy_above_hull_meV_per_atom": 80, "band_gap_eV": 2.85, "magnetic_order": "none"}, "notes_on_the_results": {"notes": ["Spin–orbit coupling doesn't change the gap in r²SCAN on this structure, and so is taken not to change HSE06's."]}, "run_times": {"this_property": ["HSE06 single point with band energies (12 atoms, 3×3×3 k-mesh, bands at 8 k-points): 30 s on 32 vCPUs (Intel Xeon).", "r²SCAN single point (12 atoms, 3×3×3 k-mesh): 18 s on 4 vCPUs (Intel Xeon).", "r²SCAN single point (12 atoms, 100 k-points): 8 s on 16 vCPUs (Intel Xeon).", "r²SCAN single point with band energies, 2 runs (12 atoms, 3×3×3 k-mesh): 12 s (bands at 34 k-points) and 22 s (bands at 76 k-points) on 16 vCPUs (Intel Xeon).", "r²SCAN single point with band energies (12 atoms, 3×3×3 k-mesh, bands at 17 k-points): 27 s on 4 vCPUs (Intel Xeon).", "r²SCAN+SOC single point with band energies (12 atoms, 3×3×3 k-mesh, with a search for the band edges over many further k-points): 25 s on 16 vCPUs (Intel Xeon).", "Together these used 37 vCPU-minutes.", "Of these, the runs added for a study of the band edges with spin–orbit coupling (methods run: r²SCAN, r²SCAN+SOC) used 21 vCPU-minutes.", "A calculation may also rest on runs that weren't added for it."]}}